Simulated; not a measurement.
{"formula": "NaFeIn2F6", "space_group": "Fm-3m", "property": "refractive index and optical absorption", "method": {"name": "r²SCAN+U by independent particles, moved to HSE06's gap, without excitons, local fields, phonons or spin–orbit coupling", "program": "dft", "known_error": "We have no test on magnets, and in our tests on 54 other crystals with direct gaps over 1.2 eV, it missed the refractive index measured below the gap by 3% on average."}, "notes": ["In a magnet one shift for all transitions is crude, and those within an ion's own shell, which colour many such crystals, are missing.", "Spin–orbit coupling, which is left out, may change the gap and this spectrum.", "The onsets share the error of HSE06's gap. In our tests on 44 magnetic insulators of 3d metals, HSE06 missed the measured gap, mostly an edge of absorption, by 0.7 eV on average, and was usually too wide.", "The remaining notes are on the crystal's structure and ground state.", "In our tests on five chlorides and bromides, the gap in r²SCAN with a U was up to 1.5 eV too narrow. We have tested no fluoride, whose gap may be several eV too narrow.", "r²SCAN+U can choose the wrong magnetic order, or give one to a crystal that really has none."], "caution": "Some of these results are doubtful; see the notes after them.", "values": {"refractive_index_at_long_wavelengths": 1.84, "electronic_permittivity": 3.4, "refractive_index_at_589_nm": 1.91, "abbe_number": 15, "onset_of_direct_absorption_at_1_per_μm_eV": 3.04, "onset_above_band_gap_eV": 0.09, "onset_of_direct_absorption_at_10_per_μm_eV": 4.79, "direct_absorption_at_589_nm_per_μm": 0, "efficiency_of_an_ideal_solar_cell_0.5_μm_thick_by_direct_absorption_percent": 3.9}, "structure": {"cell": {"a": 8.451}, "sites": [["Na", "4a", 0, 0, 0], ["Fe", "4b", 0.5, 0.5, 0.5], ["In", "8c", 0.25, 0.25, 0.25], ["F", "24e", 0.2695, 0, 0]], "relaxed_in": "r²SCAN+U (U = 2.5 eV on Fe)", "starting_structure": "a calculated one from the Alexandria database"}, "ground_state": {"method": "r²SCAN+U", "program": "dft", "energy_above_hull_meV_per_atom": 122, "magnetic_order": "antiferromagnetic"}, "notes_on_the_results": {"notes": ["Every transition is moved up by 0.78 eV, which makes the least direct gap 2.95 eV, as in HSE06. That is also its band gap.", "The transition across r²SCAN+U's least direct gap is forbidden or nearly so: its Kane energy 2|p|²/m is under 0.01 eV. The first transition at that point whose mean Kane energy is 1 eV or more lies 1.81 eV higher.", "The polarisations' onsets lie close together: their spread, from where one reaches 1 per μm to where all do, is 0.01 eV.", "Up to 10 eV, the mean ε₂, smoothed by 0.1 eV, has 5 peaks, of which the lowest in energy and the most prominent are 0.65 at 3.2 eV, 6.3 at 6.1 eV, 4.8 at 7.6 eV and 3.3 at 8.6 eV.", "Sunlight (AM1.5G) offers 2.2 mA/cm² above the band gap of 2.95 eV, of which a film 500 nm thick on a mirror, with no reflection at its front, absorbs 1.6. With only the radiative loss of a perfect absorber with that gap, a film's efficiency would be 3.9%.", "The order of its spins splits polarisations that the given structure makes alike, so the spread of the onsets is unsure, and the birefringence may owe something to that order."]}, "run_times": {"this_property": ["HSE06 single point with band energies (20 atoms, 32 k-points, bands at 1 k-point, spin-polarised): 35 s on 16 vCPUs (Intel Xeon).", "r²SCAN+U single point with independent-particle optics (20 atoms, 216 k-points, 167 bands, k·p interpolation between the k-points, spin-polarised): 62 s on 16 vCPUs (Intel Xeon).", "r²SCAN+U single point with independent-particle optics (20 atoms, 216 k-points, 1 k-point for the optics, 40 empty bands, spin-polarised): 37 s on 16 vCPUs (Intel Xeon).", "Together these used 36 vCPU-minutes."]}}